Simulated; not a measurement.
{"formula": "PbSe", "space_group": "Fm-3m", "property": "point defect", "of": {"defect": "Bi on Pb's site"}, "method": {"name": "r²SCAN+rVV10 supercell at one k-point, searched from several starting structures in PBEsol, corrected for its size, and set against HSE06's band edges, with the energies of the states that are stable or nearly so from a larger supercell of 128 atoms", "program": "VASP 6.6.1, with our DFT code for the band edges and the permittivity, and pydefect 0.10.1 for the correction", "known_error": "Twenty donors' levels were 0.15 eV from measured ones on average, but the seven deeper than 0.1 eV were 0.4 off and the worst 1.4; formation energies were 0.5 eV off for Schottky and Frenkel pairs, nearly all in halides, and a like calculation of neutral oxygen vacancies was 0.8 eV off; those tests had no larger supercell."}, "notes": ["Charges from +1 to −1 were calculated, in a supercell of 54 atoms whose images lie 13.0 Å apart. There, at one mean-value k-point, away from Γ, VASP relaxed seven defect structures with PBEsol, and then, with r²SCAN+rVV10, the best at each charge that the defect held. A relaxation stops, often at its first step in the second functional, once it is predicted to gain under 4 meV more in the first or 8 meV in the second, and that gain is counted. One that runs out of steps may have up to 50 meV left. The size correction (after Kumagai and Oba) uses a static permittivity of over 200.", "Spin–orbit coupling is left out, and could move a level in the 6p shell of Bi by half an eV or more, though hardly one in its 6s shell.", "A DX centre isn't ruled out, since the search has missed that deep state of charge −1 in other such donors. Only the nearest neighbours are listed, so longer bonds may be left out.", "The remaining notes are on the crystal's structure and ground state.", "Without spin–orbit coupling, the gap in r²SCAN+rVV10 of a compound of Pb, Bi or Po can be far wider than the real one, as it is in PbTe and Bi₂Te₃.", "With spin–orbit coupling a gap in r²SCAN+rVV10 is usually too narrow, so it needn't be nearer the real one than the gap without."], "structure": {"cell": {"a": 6.14}, "sites": [["Pb", "4a", 0, 0, 0], ["Se", "4b", 0.5, 0.5, 0.5]], "relaxed_in": "r²SCAN+rVV10", "starting_structure": "a measured one from the Crystallography Open Database"}, "values": {"host_band_gap_eV": 0.72, "stable_charges": [1, 0], "further_charges_may_be_stable": true, "transition_levels": [{"charges": "+1/0", "above_valence_band_eV": 0.72, "below_conduction_band_eV": 0.0, "kind": "shallow donor"}], "formation_energy_with_fermi_level_at_valence_band_top_eV": {"+1": -0.38, "0": 0.34}, "formation_energy_with_fermi_level_in_mid_gap_eV": -0.02, "growth_for_these_energies": {"favours_the_defect": "most", "chemical_potentials_from_elements_at_0_K_eV": {"Bi": 0.0, "Pb": -0.61}, "in_equilibrium_with": ["elemental Bi", "solid Bi₂Se₃ from the Materials Project"]}}, "ground_state": {"method": "r²SCAN+rVV10", "program": "our DFT code", "energy_above_hull_meV_per_atom": 0, "magnetic_order": "none"}, "notes_on_the_results": {"notes": ["Aligned by the mean electrostatic potential, HSE06's valence-band top lies 0.11 eV below r²SCAN+rVV10's, and its conduction-band bottom 0.04 eV above r²SCAN+rVV10's, whose gap is 0.57 eV with the supercell's settings. Spin–orbit coupling is left out, and may narrow that gap by up to about 1 eV. Unless it is said below, a deep level stays put while those edges move, so its depth changes by that edge's shift.", "With r²SCAN+rVV10, VASP also relaxed the states that are stable or nearly so in a larger supercell, of 128 atoms whose images lie 17.4 Å apart, and corrected them likewise. That changed their energies by −0.01 eV at +1. The results include those changes, while the structures and any other state's energy are the first cell's. Counting from the valence-band top, the first cell alone gave (+1/0) shallow, under 0.01 eV from the conduction-band bottom by a hydrogen-like model.", "The level (+1/0) is shallow: no deeper state of its electron was found by a search that began in PBEsol, and a hydrogen-like model with a calculated band mass of 0.17 free-electron masses binds it by under 0.01 eV.", "At a charge of +1, it has 6 Se at 2.95 to 3.00 Å, where Pb had 6 Se at 3.07 Å.", "With the Fermi level less than 0.38 eV above the valence-band top its energy is below zero, so it would form until it had pushed the Fermi level back.", "The remaining notes are on the crystal's structure and ground state.", "An estimate puts this formula's other structure higher. It rests on a stored DFT result in our DFT code's r²SCAN+rVV10."]}, "run_times": {"this_property": ["Our DFT code, r²SCAN single point, 2 runs (2 atoms): 3 s (6×6×6 k-mesh) and 5 s (9×9×9 k-mesh) on 4 vCPUs.", "Our DFT code, r²SCAN single point with band energies, 3 runs (2 atoms, 7×7×7 k-mesh): from 3 s (bands at 3 k-points) to 5 s (bands at 4 k-points) on 4 vCPUs, summing to 13 s.", "Our DFT code, HSE06 single point (2 atoms, 6×6×6 k-mesh): 5 s on 16 vCPUs (AMD EPYC).", "Our DFT code, r²SCAN DFPT Γ-point phonons, permittivity and Born charges with their ground state (2 atoms, 9×9×9 k-mesh, 9×9×9 k-mesh for the density and further k-points of its own for the field's response): 30 s on 4 vCPUs (Intel Xeon).", "Our DFT code, r²SCAN DFPT Γ-point phonons with their ground state (2 atoms, 14×14×14 k-mesh): 6 s on 16 vCPUs (AMD EPYC).", "pydefect, finite-size charge corrections, 7 runs: 2 s each on 4 vCPUs, summing to 14 s.", "Its runs, timed or not, include those on the perfect crystal, and any on an element, but not those behind its hull of competing phases."]}}